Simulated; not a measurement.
{"material": "Co(0001) on IrO₂(110) (rutile structure)", "family": "metal films on ceramics with which they would react", "design": {"metal": "Co(0001)", "substrate": "IrO2(110)"}, "interface": "Co(0001) on IrO₂(110) (rutile structure)", "metal_structure": "hcp", "model": "A clean film on a clean face, at 0 K. It is strained to a common cell with at least six of its atoms to a layer, and never to a smaller one or a multiple of that, even where the two lattices match, so it usually meets the face at many different sites. The work of adhesion is the work to part them, or twice the metal's surface energy if that is less. The contact angle follows from it by the Young–Dupré equation.", "method": "r²SCAN+rVV10 with PAW at 450 eV, in the DFT code. The learned potential PET-MAD searched for the face's reconstruction and the film's placing, and DFT relaxed the lowest that it found, with the ceramic's lower half held and the film's outer layers rigid. There is no dipole correction. Each material's crystal and surface energy, and an insulator's band edges, were calculated once beforehand, and aren't among this design's timed runs.", "check_against_measurements": {"summary": "This method failed its check. On 45 pairs that would react, changes in the work of adhesion were 1.3 J/m² from those of liquid drops, mostly read at second hand, where 0.45 was allowed and predicting none gives 0.94. Under half of the large changes had the right sign. The drops' works were divided by 0.78, for temperature. A real drop lies on the products of its reaction, while this film lies on the unreacted crystal. The angle was not scored, and the height and any barrier are unchecked.", "properties": {}}, "known_limit": "There is no Hubbard U, and no spin unless the metal is a magnet, so the oxide's metal ions at the cut face may be poorly described.", "warnings": ["The pair was screened for reactions by a potential with no spin, which can miss this metal's."], "work_of_adhesion_J_per_m2": 2.97, "work_to_part_J_per_m2": 2.97, "work_to_part_before_sides_relax_J_per_m2": 3.94, "work_to_part_by_PET_MAD_J_per_m2": 2.86, "given_back_as_sides_relax_J_per_m2": {"film": 0.39, "ceramic": 0.58}, "contact_angle_degrees": 80, "metal_surface_energy_J_per_m2": 2.55, "ceramic_surface_energy_mean_of_both_faces_J_per_m2": 2.08, "first_layer_above_highest_ceramic_atom_angstrom": 1.29, "first_layer_to_nearest_ceramic_atom": {"Co–O": {"least_angstrom": 1.86, "mean_angstrom": 2.08, "film_atoms": 15, "film_atoms_near_the_least": 12, "near_means_within_angstrom": 0.35}, "Co–Ir": {"least_angstrom": 2.52, "mean_angstrom": 2.8, "film_atoms": 15, "film_atoms_near_the_least": 10, "near_means_within_angstrom": 0.35}}, "in_the_top_angstrom_of_a_cell_of_the_bare_face": "1 O", "area_angstrom2": 79.9, "film_principal_strains": [0.0255, -0.012], "angle_as_laid_between_film_shortest_in_plane_bond_and_face_shortest_repeat_degrees": 0.0, "k_mesh": [3, 3, 1], "crystals": ["IrO₂ is indexed in P42/mnm, with a = 4.473 Å, c = 3.159 Å, as DFT relaxed it. It started from the Crystallography Open Database's entry 2101854, which PET-MAD relaxed first."], "structure_relaxed_by_PET_MAD": {"cell_angstrom": [[-6.326, 6.318, 0.0], [-6.326, -6.318, 0.0], [0.0, 0.0, 26.929]], "elements": ["O", "O", "O", "O", "O", "O", "O", "O", "O", "O", "O", "O", "Ir", "Ir", "Ir", "Ir", "Ir", "Ir", "Ir", "Ir", "O", "O", "O", "O", "O", "O", "O", "O", "O", "O", "O", "O", "O", "O", "O", "O", "Ir", "Ir", "Ir", "Ir", "Ir", "Ir", "Ir", "Ir", "O", "O", "O", "O", "O", "O", "O", "O", "O", "O", "O", "O", "O", "O", "O", "O", "Ir", "Ir", "Ir", "Ir", "Ir", "Ir", "Ir", "Ir", "O", "O", "O", "O", "Co", "Co", "Co", "Co", "Co", "Co", "Co", "Co", "Co", "Co", "Co", "Co", "Co", "Co", "Co", "Co", "Co", "Co", "Co", "Co", "Co", "Co", "Co", "Co", "Co", "Co", "Co", "Co", "Co", "Co", "Co", "Co", "Co", "Co", "Co", "Co", "Co", "Co", "Co", "Co", "Co", "Co", "Co", "Co", "Co", "Co", "Co", "Co", "Co", "Co", "Co", "Co", "Co", "Co", "Co", "Co", "Co", "Co", "Co", "Co"], "positions_angstrom": [[-9.486, -3.158, 5.5], [-3.16, 0.001, 5.5], [-9.486, 0.001, 5.5], [-9.486, 3.16, 5.5], [-5.11, 4.739, 6.649], [-5.11, 1.58, 6.649], [-5.11, -4.738, 6.649], [-5.11, -1.579, 6.649], [-7.527, -1.579, 6.635], [-7.527, -4.738, 6.635], [-7.527, 1.58, 6.635], [-7.527, 4.739, 6.635], [-6.318, -3.158, 6.73], [-12.644, 0.001, 6.73], [-6.318, 0.001, 6.73], [-6.318, 3.16, 6.73], [-9.482, -1.579, 6.664], [-3.156, 1.58, 6.664], [-9.482, 1.58, 6.664], [-3.156, -1.579, 6.664], [-9.482, -3.159, 7.898], [-3.156, 0.0, 7.898], [-9.482, 0.0, 7.898], [-9.482, 3.159, 7.898], [-6.364, -3.159, 8.64], [-0.038, -0.0, 8.64], [-6.364, -0.0, 8.64], [-6.364, 3.159, 8.64], [-8.279, -1.58, 9.856], [-1.953, 1.58, 9.856], [-8.279, 1.58, 9.856], [-1.953, -1.58, 9.856], [-10.699, -1.58, 9.856], [-4.373, 1.58, 9.856], [-10.699, 1.58, 9.856], [-4.373, -1.58, 9.856], [-3.163, 3.159, 9.856], [-3.163, 0.0, 9.856], [-9.489, -0.0, 9.856], [-3.163, -3.159, 9.856], [-6.326, -1.58, 9.856], [-6.326, -4.739, 9.856], [-6.326, 1.58, 9.856], [-6.326, 4.739, 9.856], [-6.246, -3.157, 11.106], [-12.58, 0.001, 11.117], [-6.231, 0.0, 11.104], [-6.246, 3.158, 11.105], [-3.296, 3.179, 11.794], [-3.309, -0.001, 11.774], [-9.673, -0.0, 11.816], [-3.298, -3.18, 11.795], [-5.156, 4.663, 13.541], [-5.126, 1.562, 13.444], [-5.155, -4.667, 13.54], [-5.125, -1.564, 13.445], [-7.566, -1.557, 12.749], [-7.524, -4.747, 12.852], [-7.566, 1.554, 12.75], [-7.524, 4.742, 12.852], [-6.396, -3.124, 13.14], [-0.044, -0.001, 13.278], [-6.39, -0.0, 13.156], [-6.396, 3.123, 13.139], [-9.499, -1.58, 13.019], [-3.138, 1.58, 12.962], [-9.498, 1.579, 13.02], [-3.138, -1.58, 12.964], [-2.808, 3.145, 14.196], [-2.948, 0.0, 14.127], [-9.17, -0.001, 14.309], [-2.81, -3.146, 14.196], [-7.672, -2.744, 15.391], [-9.794, -1.219, 15.693], [-11.935, -0.0, 15.676], [-5.571, -1.316, 15.302], [-7.647, 0.0, 15.449], [-9.794, 1.216, 15.692], [-5.566, -3.943, 15.337], [-3.514, 0.002, 15.797], [-5.574, 1.321, 15.298], [-7.672, 2.744, 15.392], [-3.532, -2.602, 15.758], [-7.654, -5.142, 15.635], [-3.533, 2.602, 15.759], [-5.567, 3.947, 15.334], [-7.654, 5.142, 15.635], [-6.23, -2.529, 17.341], [-8.288, -1.276, 17.47], [-10.437, 0.0, 17.562], [-4.207, -1.281, 17.541], [-6.219, 0.0, 17.346], [-8.288, 1.277, 17.47], [-10.489, 2.497, 17.542], [-2.018, 0.0, 17.559], [-4.208, 1.281, 17.543], [-6.23, 2.53, 17.342], [-8.33, 3.785, 17.518], [-6.254, -5.013, 17.492], [-8.329, -3.784, 17.517], [-10.489, -2.498, 17.544], [-6.254, 5.013, 17.493], [-7.663, -2.528, 19.425], [-9.771, -1.264, 19.425], [-11.88, -0.0, 19.425], [-5.554, -1.264, 19.425], [-7.663, -0.0, 19.425], [-9.771, 1.263, 19.425], [-5.554, -3.791, 19.425], [-3.445, -0.0, 19.425], [-5.554, 1.263, 19.425], [-7.663, 2.527, 19.425], [-3.445, -2.528, 19.425], [-7.663, -5.055, 19.425], [-3.445, 2.527, 19.425], [-5.554, 3.79, 19.425], [-7.663, 5.054, 19.425], [-6.257, -2.528, 21.429], [-8.365, -1.264, 21.429], [-10.474, -0.0, 21.429], [-4.148, -1.264, 21.429], [-6.257, -0.0, 21.429], [-8.365, 1.263, 21.429], [-10.474, 2.527, 21.429], [-2.039, -0.0, 21.429], [-4.148, 1.263, 21.429], [-6.257, 2.527, 21.429], [-8.365, 3.79, 21.429], [-6.257, -5.055, 21.429], [-8.365, -3.791, 21.429], [-10.474, -2.528, 21.429], [-6.257, 5.054, 21.429]]}, "structure_relaxed_by_DFT": {"cell_angstrom": [[-6.326, 6.318, 0.0], [-6.326, -6.318, 0.0], [0.0, 0.0, 26.929]], "elements": ["O", "O", "O", "O", "O", "O", "O", "O", "O", "O", "O", "O", "Ir", "Ir", "Ir", "Ir", "Ir", "Ir", "Ir", "Ir", "O", "O", "O", "O", "O", "O", "O", "O", "O", "O", "O", "O", "O", "O", "O", "O", "Ir", "Ir", "Ir", "Ir", "Ir", "Ir", "Ir", "Ir", "O", "O", "O", "O", "O", "O", "O", "O", "O", "O", "O", "O", "O", "O", "O", "O", "Ir", "Ir", "Ir", "Ir", "Ir", "Ir", "Ir", "Ir", "O", "O", "O", "O", "Co", "Co", "Co", "Co", "Co", "Co", "Co", "Co", "Co", "Co", "Co", "Co", "Co", "Co", "Co", "Co", "Co", "Co", "Co", "Co", "Co", "Co", "Co", "Co", "Co", "Co", "Co", "Co", "Co", "Co", "Co", "Co", "Co", "Co", "Co", "Co", "Co", "Co", "Co", "Co", "Co", "Co", "Co", "Co", "Co", "Co", "Co", "Co", "Co", "Co", "Co", "Co", "Co", "Co", "Co", "Co", "Co", "Co", "Co", "Co"], "positions_angstrom": [[-9.486, -3.158, 5.5], [-3.16, 0.001, 5.5], [-9.486, 0.001, 5.5], [-9.486, 3.16, 5.5], [-5.11, 4.739, 6.649], [-5.11, 1.58, 6.649], [-5.11, -4.738, 6.649], [-5.11, -1.579, 6.649], [-7.527, -1.579, 6.635], [-7.527, -4.738, 6.635], [-7.527, 1.58, 6.635], [-7.527, 4.739, 6.635], [-6.318, -3.158, 6.73], [-12.644, 0.001, 6.73], [-6.318, 0.001, 6.73], [-6.318, 3.16, 6.73], [-9.482, -1.579, 6.664], [-3.156, 1.58, 6.664], [-9.482, 1.58, 6.664], [-3.156, -1.579, 6.664], [-9.482, -3.159, 7.898], [-3.156, 0.0, 7.898], [-9.482, 0.0, 7.898], [-9.482, 3.159, 7.898], [-6.364, -3.159, 8.64], [-0.038, -0.0, 8.64], [-6.364, -0.0, 8.64], [-6.364, 3.159, 8.64], [-8.279, -1.58, 9.856], [-1.953, 1.58, 9.856], [-8.279, 1.58, 9.856], [-1.953, -1.58, 9.856], [-10.699, -1.58, 9.856], [-4.373, 1.58, 9.856], [-10.699, 1.58, 9.856], [-4.373, -1.58, 9.856], [-3.163, 3.159, 9.856], [-3.163, 0.0, 9.856], [-9.489, 0.0, 9.856], [-3.163, -3.159, 9.856], [-6.326, -1.58, 9.856], [-6.326, -4.739, 9.856], [-6.326, 1.58, 9.856], [-6.326, 4.739, 9.856], [-6.254, -3.162, 11.081], [-12.58, 0.0, 11.1], [-6.231, 0.0, 11.068], [-6.254, 3.162, 11.08], [-3.283, 3.157, 11.789], [-3.243, -0.0, 11.783], [-9.644, -0.0, 11.8], [-3.284, -3.157, 11.788], [-5.115, 4.67, 13.484], [-5.09, 1.547, 13.342], [-5.115, -4.671, 13.486], [-5.091, -1.547, 13.342], [-7.548, -1.559, 12.715], [-7.498, -4.731, 12.889], [-7.549, 1.559, 12.715], [-7.499, 4.73, 12.885], [-6.361, -3.114, 13.143], [-0.017, -0.001, 13.262], [-6.377, 0.0, 13.108], [-6.361, 3.114, 13.142], [-9.487, -1.586, 12.986], [-3.108, 1.572, 12.966], [-9.487, 1.586, 12.986], [-3.11, -1.572, 12.966], [-2.907, 3.138, 14.202], [-2.88, 0.0, 14.243], [-9.269, 0.001, 14.268], [-2.907, -3.139, 14.202], [-7.719, -2.658, 15.452], [-9.805, -1.238, 15.773], [-11.993, 0.005, 15.695], [-5.715, -1.368, 15.239], [-7.673, 0.002, 15.465], [-9.802, 1.246, 15.772], [-5.648, -3.975, 15.397], [-3.83, 0.003, 15.845], [-5.717, 1.374, 15.238], [-7.718, 2.669, 15.454], [-3.684, -2.615, 15.835], [-7.807, -5.121, 15.529], [-3.688, 2.623, 15.836], [-5.648, 3.982, 15.394], [-7.806, 5.139, 15.512], [-6.218, -2.552, 17.427], [-8.281, -1.263, 17.542], [-10.5, 0.005, 17.65], [-4.184, -1.304, 17.69], [-6.181, 0.004, 17.403], [-8.28, 1.273, 17.541], [-10.521, 2.447, 17.659], [-2.089, 0.002, 17.576], [-4.182, 1.311, 17.69], [-6.216, 2.56, 17.428], [-8.368, 3.77, 17.569], [-6.322, -5.048, 17.536], [-8.37, -3.76, 17.57], [-10.521, -2.437, 17.661], [-6.322, 5.056, 17.532], [-7.755, -2.523, 19.606], [-9.864, -1.259, 19.606], [-11.972, 0.005, 19.606], [-5.646, -1.259, 19.606], [-7.755, 0.005, 19.606], [-9.864, 1.268, 19.606], [-5.646, -3.786, 19.606], [-3.538, 0.005, 19.606], [-5.646, 1.268, 19.606], [-7.755, 2.532, 19.606], [-3.538, -2.523, 19.606], [-7.755, -5.05, 19.606], [-3.538, 2.532, 19.606], [-5.646, 3.796, 19.606], [-7.755, 5.059, 19.606], [-6.349, -2.523, 21.61], [-8.458, -1.259, 21.61], [-10.566, 0.005, 21.61], [-4.24, -1.259, 21.61], [-6.349, 0.005, 21.61], [-8.458, 1.268, 21.61], [-10.566, 2.532, 21.61], [-2.132, 0.005, 21.61], [-4.24, 1.268, 21.61], [-6.349, 2.532, 21.61], [-8.458, 3.796, 21.61], [-6.349, -5.05, 21.61], [-8.458, -3.786, 21.61], [-10.566, -2.523, 21.61], [-6.349, 5.059, 21.61]]}, "notes_on_the_results": {"warnings": ["By PET-MAD's energies of known phases, these two would react, by 0.39 eV an atom. This is their contact before any new phase has grown."]}, "run_times": ["search of a film's placings with PET-MAD (132 atoms): 132 s on 16 vCPUs (AMD EPYC).", "r²SCAN+rVV10 relaxation of a slab (132 atoms): 1,671 s on 60 vCPUs (Intel Xeon).", "r²SCAN+rVV10 relaxation of a slab, 5 runs (60 to 72 atoms): 53 to 2,654 s each on 16 vCPUs (Intel Xeon)."]}